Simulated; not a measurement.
{"conductor": "Mo (bcc)", "grain_boundary": "asymmetric 52.2° boundary (3 -4 0)/(2 -11 10) (Σ75)", "guest": "H", "series": ["One H atom in each repeat of the asymmetric 52.2° boundary (3 -4 0)/(2 -11 10) (Σ75) of Mo (bcc)"], "method_of_the_energies": "Plane-wave PAW DFT in our DFT code, at 0 K, without vibrations or spin–orbit coupling. The periodic cell has 296 atoms, and two boundaries about 16 Å apart, which an inversion makes alike. r²SCAN relaxed its atoms (to 0.015 eV/Å, on a coarser mesh, and without the program's test for saddles) and its third vector. The energies are single points on a mesh of 14 k-points in the whole zone, in a single layer along the normal, with a Gaussian smearing of 0.15 eV extrapolated to none, and with the search for lower electronic states on. Those in PBEsol and RPBE are on r²SCAN's structures, scaled evenly to each method's own bulk volume. The plane waves fade out smoothly around 540 eV in r²SCAN, 510 eV in PBEsol and 510 eV in RPBE. The segregation energy is the cost of moving the guest to the boundary from the perfect crystal, so a negative one favours the boundary. In the perfect crystal the guest has the lowest of 2 forms that r²SCAN relaxed, in holes that a learned potential proposed or in an atom's place. That cell is fixed, and has 144 sites and 64 k-points. Any of the host's atoms that are gained or lost count at the bulk's energy. The clean boundary has the same cutoffs and k-points.", "method_of_the_resistance": "Landauer transmission at zero bias between two semi-infinite perfect crystals, from plane-wave PAW DFT in our DFT code, in r²SCAN, PBEsol and LAK (the meta-GGA of Lebeda, Aschebrock and Kümmel), all on one structure. The junction's potential comes from a slab of 437 atoms, with about 15 Å or more of each crystal, k-points that span 38 Å or more, a Gaussian smearing of 0.1 eV and no search for lower electronic states. Each crystal's potential comes from a bulk run of its own. The plane waves fade out smoothly around 540 eV in r²SCAN, 510 eV in PBEsol and 570 eV in LAK. The conductance per area, G, is averaged over the electrons' energies at 300 K, with the atoms at rest, and is summed over 32 inequivalent k-points in r²SCAN, on a fixed mesh of 10×6. With G₁ and G₂ the perfect crystals' ballistic conductances, the specific resistance is 1/G − (1/G₁ + 1/G₂)/2, a formula that takes the arriving electrons' directions to be randomised. 1 fΩ m² is 10⁻¹⁵ Ω m². The junction is one boundary of the periodic cell, cut midway to the next on each side, and not relaxed again. The program's second, refined self-consistent run was left out.", "structure_found_by": "The clean boundary is the lowest that r²SCAN relaxed after a search on learned potentials. The learned potential PET-MAD relaxed one H atom in each of 250 of the boundary's holes, which gave 210 unlike sites that lie within 4 Å of its plane and beside a disturbed atom. This series takes that potential's three lowest, and others spread evenly over its ranks. This one was number 1 from the lowest, and r²SCAN relaxed it, with no annealing. The guests repeat with the cell.", "tests": "For three lone O and C atoms at such boundaries in Ru and Cu, finer meshes at the boundary changed the segregation energy by at most 0.025 eV (2.5%). A finer sum over k-points, with 15 Å of each crystal in place of 11, changed the added resistance by at most 3% of itself. Thicker grains weren't tested with a guest. Without one, grains about 1.7 times as thick changed the resistance by 7% in MoSi2, by 4% in Cu and by under 2% in seven other conductors. On 15 ordered grain boundaries in 11 conductors, 25 Å of each crystal in the slab changed the resistance by at most 0.5%. As a second code, SIESTA with TBtrans repeated 21 of our smaller general boundaries and faults in PBEsol, on the same structures and by the same formula. Of those, 9 had guests, and all were drawn at random. Our DFT code's whole resistance differed from SIESTA's by a median 0.9%, and by at most 19%.", "lab_check": "We found no usable measurement of what a known amount of an impurity adds to a boundary's resistance. On elemental metals' clean boundaries this method missed its lab check, as in earlier studies, since real polycrystals resisted up to several times as much. These energies haven't been compared with measurements.", "geometry": {"chosen": "At random, from the boundaries with unlike planes on the two sides that fit a small periodic cell, are turned by over 15° and lie over 10° from a symmetric one, leaving out those near Σ3 to Σ11. It stands for a general boundary, but isn't a draw from a real film's.", "lower grain": {"plane": "(3 -4 0)", "along_x": "[0 0 -1]"}, "upper grain": {"plane": "(2 -11 10)", "along_x": "[-1 -2 -2]"}, "disorientation_deg": 52.2, "that_smallest_equivalent_rotation's_axis_from_the_boundary's_normal_deg": 90, "sigma": 75, "largest_strain_of_either_grain_in_the_plane_percent": 0.0, "r²SCAN_lattice_constants_A": [3.151, 3.151, 3.151]}, "guests_per_nm2": 0.67, "segregation_energy_eV": {"r²SCAN": -0.93, "PBEsol": -0.92, "RPBE": -0.87}, "resistance": {"r²SCAN": {"specific_resistance_fOhm_m2": 0.954, "conductance_per_fOhm_m2": 0.5545, "perfect_crystal's_ballistic_conductance_per_fOhm_m2": {"lower grain": 1.19, "upper grain": 1.17}, "percent_of_channels_reflected": {"lower grain": 53.3, "upper grain": 52.6}, "percent_that_must_reflect_for_want_of_a_channel_at_the_same_wavevector_of_this_cell": {"lower grain": 6.0, "upper grain": 4.0}, "change_in_the_resistance_on_every_other_k_point_percent": 0.0}, "PBEsol": {"specific_resistance_fOhm_m2": 0.916, "conductance_per_fOhm_m2": 0.5752, "perfect_crystal's_ballistic_conductance_per_fOhm_m2": {"lower grain": 1.22, "upper grain": 1.21}, "percent_of_channels_reflected": {"lower grain": 53.0, "upper grain": 52.3}, "percent_that_must_reflect_for_want_of_a_channel_at_the_same_wavevector_of_this_cell": {"lower grain": 5.0, "upper grain": 4.0}, "change_in_the_resistance_on_every_other_k_point_percent": 0.2}, "LAK": {"specific_resistance_fOhm_m2": 1.01, "conductance_per_fOhm_m2": 0.5295, "perfect_crystal's_ballistic_conductance_per_fOhm_m2": {"lower grain": 1.15, "upper grain": 1.13}, "percent_of_channels_reflected": {"lower grain": 53.8, "upper grain": 53.0}, "percent_that_must_reflect_for_want_of_a_channel_at_the_same_wavevector_of_this_cell": {"lower grain": 6.0, "upper grain": 4.0}, "change_in_the_resistance_on_every_other_k_point_percent": 0.0}}, "its_range_across_methods_as_percent_of_their_mean": 9.6, "resistivity_that_one_such_boundary_across_a_line_every_10_nm_would_add_uOhm_cm": {"r²SCAN": 9.54, "PBEsol": 9.16, "LAK": 10.1}, "the_clean_boundary": {"r²SCAN_energy_J_m2": 2.03, "specific_resistance_fOhm_m2": {"r²SCAN": 0.945, "PBEsol": 0.906, "LAK": 0.999}}, "added_resistance": {"fOhm_m2": {"r²SCAN": 0.01, "PBEsol": 0.01, "LAK": 0.01}, "as_percent_of_the_clean": {"r²SCAN": 1.0, "PBEsol": 1.1, "LAK": 1.0}, "agreement": "It's within our margin of 1.5% in every method.", "fOhm_m2_on_every_other_k_point": {"r²SCAN": 0.013, "PBEsol": 0.013, "LAK": 0.012}}, "the_boundary": {"about": "In r²SCAN, against the perfect crystal with as many atoms. An atom is disturbed if its dozen or so nearest neighbours lie, as a root mean square, over 0.27 Å from their places on either side. Those counts, the distances and the holes are of the host's atoms alone. A guest's neighbours reach to 1.25 times its shortest bond to another element, allowing for the atoms' sizes.", "guests": [{"height_over_the_boundary's_plane_A": 1.2, "neighbours_A": [["Mo", 1.9], ["Mo", 1.96], ["Mo", 1.98], ["Mo", 2.01]], "Voronoi_volume_A3": 11.9, "Bader_charge_e": -0.52}], "the_guest_in_the_bulk": {"sort": "an added atom", "neighbours_A": [["Mo", 1.83], ["Mo", 1.83], ["Mo", 1.83], ["Mo", 1.84]], "Voronoi_volume_A3": 8.8, "Bader_charge_e": -0.56}, "farthest_that_a_host_atom_moved_A": 0.08, "with_the_guests": {"repeat's_area_A2": 148.9, "excess_volume_A3_per_A2": 0.25, "disturbed_atoms_per_nm2": 31.6, "thickness_of_their_layer_A": 5.3, "change_in_pairs_within_3.8_A_per_nm2": {"Mo–Mo": -8.7}, "shortest_distances_A": {"Mo–Mo": {"here": 2.39, "in_the_bulk": 2.73}}, "roomiest_hole's_distance_to_its_atoms_A": {"here": 2.27, "in_the_bulk": 1.76}}, "clean": {"repeat's_area_A2": 148.9, "excess_volume_A3_per_A2": 0.23, "disturbed_atoms_per_nm2": 31.6, "thickness_of_their_layer_A": 5.2, "change_in_pairs_within_3.8_A_per_nm2": {"Mo–Mo": -7.4}, "shortest_distances_A": {"Mo–Mo": {"here": 2.39, "in_the_bulk": 2.73}}, "roomiest_hole's_distance_to_its_atoms_A": {"here": 2.23, "in_the_bulk": 1.76}}}, "structure": {"repeat_in_the_plane_A": [[9.4523, 0.0, 0.0], [-3.1508, 15.7539, 0.0]], "lower_crystal": {"fills_the_heights_below_A": -0.158, "vectors_A": [[-3.1508, 0.0, 0.0], [0.0, -15.7539, 0.0], [1.5754, -2.2055, 0.3151]], "atoms_A": [["Mo", 4.726, 7.877, 0.0]]}, "atoms_between_A": [["Mo", 4.726, 7.878, -0.004], ["Mo", -1.575, 7.877, 0.0], ["Mo", 1.575, 7.876, 0.004], ["Mo", 6.328, 5.671, 0.299], ["Mo", 3.178, 5.675, 0.301], ["Mo", 0.03, 5.671, 0.308], ["Mo", 1.614, 3.465, 0.607], ["Mo", 4.763, 3.464, 0.61], ["Mo", 7.913, 3.462, 0.615], ["Mo", 3.171, 1.251, 0.929], ["Mo", 0.013, 1.251, 0.932], ["Mo", 6.312, 1.251, 0.933], ["Mo", -1.594, 14.808, 1.269], ["Mo", 4.701, 14.809, 1.274], ["Mo", 1.553, 14.809, 1.285], ["Mo", 6.255, 12.62, 1.588], ["Mo", -0.043, 12.623, 1.592], ["Mo", 3.103, 12.615, 1.602], ["Mo", -1.621, 10.403, 1.89], ["Mo", 4.682, 10.409, 1.903], ["Mo", 1.536, 10.404, 1.911], ["Mo", 6.288, 8.179, 2.204], ["Mo", 0.005, 8.179, 2.203], ["Mo", 3.152, 8.181, 2.217], ["Mo", 7.921, 5.981, 2.522], ["Mo", 4.766, 5.989, 2.525], ["Mo", 1.618, 5.975, 2.532], ["Mo", 3.213, 3.803, 2.795], ["Mo", 6.364, 3.803, 2.801], ["Mo", 0.06, 3.796, 2.805], ["Mo", 1.621, 1.564, 3.089], ["Mo", 4.77, 1.563, 3.112], ["Mo", 7.906, 1.553, 3.115], ["Mo", 6.252, 15.108, 3.495], ["Mo", -0.043, 15.105, 3.524], ["Mo", 3.093, 15.109, 3.53], ["Mo", -1.657, 12.946, 3.797], ["Mo", 4.64, 12.964, 3.813], ["Mo", 1.489, 12.974, 3.839], ["Mo", -0.085, 10.755, 4.059], ["Mo", 6.21, 10.748, 4.069], ["Mo", 3.066, 10.722, 4.093], ["Mo", -1.607, 8.474, 4.342], ["Mo", 1.607, 8.455, 4.406], ["Mo", 4.7, 8.489, 4.419], ["Mo", 6.395, 6.255, 4.769], ["Mo", 3.237, 6.272, 4.778], ["Mo", 0.087, 6.245, 4.807], ["Mo", 4.865, 4.12, 5.003], ["Mo", 8.019, 4.105, 5.022], ["Mo", 1.717, 4.095, 5.026], ["Mo", 0.134, 1.88, 5.164], ["Mo", 3.281, 1.893, 5.178], ["Mo", 6.41, 1.897, 5.202], ["Mo", -1.738, 15.41, 5.73], ["Mo", 4.506, 15.371, 5.858], ["Mo", 1.378, 15.391, 6.033], ["Mo", 6.102, 13.321, 6.105], ["Mo", 2.902, 13.235, 6.115], ["Mo", -0.237, 13.258, 6.143], ["Mo", 1.393, 11.016, 6.205], ["Mo", -1.785, 11.072, 6.212], ["Mo", 4.552, 11.105, 6.214], ["Mo", -0.098, 8.786, 6.327], ["Mo", 6.263, 8.753, 6.449], ["Mo", 3.174, 8.749, 6.631], ["Mo", 4.936, 6.561, 7.047], ["Mo", -1.326, 6.579, 7.184], ["Mo", 8.218, 1.896, 7.218], ["Mo", 3.466, 4.296, 7.22], ["Mo", 1.804, 6.386, 7.245], ["Mo", 0.29, 4.175, 7.254], ["Mo", 1.983, 1.9, 7.268], ["Mo", 6.656, 4.392, 7.274], ["Mo", 5.124, 2.18, 7.333], ["Mo", 1.1, 8.813, 8.393], ["Mo", -1.601, 9.464, 8.434], ["Mo", 2.654, 11.054, 8.458], ["Mo", 5.23, 10.175, 8.46], ["Mo", 4.202, 13.228, 8.498], ["Mo", -0.038, 11.689, 8.504], ["Mo", 6.788, 12.394, 8.509], ["Mo", 1.493, 13.918, 8.589], ["Mo", -1.148, 14.69, 8.593], ["Mo", 5.685, 15.408, 8.73], ["H", 5.41, 7.036, 8.892], ["Mo", 6.174, 0.318, 8.94], ["Mo", 3.477, 1.027, 9.211], ["Mo", 0.712, 1.923, 9.398], ["Mo", 7.559, 2.727, 9.448], ["Mo", 2.289, 4.11, 9.541], ["Mo", 4.941, 3.398, 9.563], ["Mo", -0.32, 4.927, 9.655], ["Mo", 6.531, 5.621, 9.714], ["Mo", 3.885, 6.285, 9.747], ["Mo", 1.378, 6.971, 10.109], ["Mo", -1.202, 7.736, 10.208], ["Mo", 5.626, 8.471, 10.29], ["Mo", 3.057, 9.233, 10.419], ["Mo", 0.436, 10.023, 10.59], ["Mo", 7.266, 10.733, 10.644], ["Mo", 4.643, 11.472, 10.684], ["Mo", 2.013, 12.229, 10.756], ["Mo", -0.64, 12.951, 10.806], ["Mo", 6.192, 13.683, 10.868], ["Mo", 3.557, 14.408, 10.968], ["Mo", 0.899, 15.101, 11.099], ["Mo", 1.394, 0.085, 11.235], ["Mo", 8.191, 0.819, 11.344], ["Mo", 5.565, 1.551, 11.46], ["Mo", 2.919, 2.286, 11.594], ["Mo", 0.283, 3.049, 11.71], ["Mo", 7.107, 3.784, 11.796], ["Mo", 4.474, 4.524, 11.867], ["Mo", 1.872, 5.232, 12.0], ["Mo", -0.756, 5.972, 12.131], ["Mo", 6.091, 6.7, 12.215], ["Mo", 3.49, 7.445, 12.331], ["Mo", 0.881, 8.187, 12.483], ["Mo", -1.736, 8.933, 12.584], ["Mo", 5.119, 9.666, 12.675], ["Mo", 2.518, 10.414, 12.779], ["Mo", -0.12, 11.167, 12.883], ["Mo", 6.699, 11.905, 12.963], ["Mo", 4.078, 12.629, 13.047], ["Mo", 1.441, 13.358, 13.144], ["Mo", -1.201, 14.094, 13.241], ["Mo", 5.612, 14.816, 13.341], ["Mo", 2.972, 15.541, 13.449], ["Mo", 3.49, 0.521, 13.563], ["Mo", 0.843, 1.249, 13.672], ["Mo", 7.659, 1.982, 13.78], ["Mo", 5.034, 2.719, 13.887], ["Mo", 2.411, 3.455, 13.99], ["Mo", -0.221, 4.191, 14.1], ["Mo", 6.604, 4.926, 14.205], ["Mo", 3.998, 5.664, 14.306], ["Mo", 1.385, 6.4, 14.428], ["Mo", -1.238, 7.137, 14.538], ["Mo", 5.602, 7.881, 14.645], ["Mo", 3.0, 8.623, 14.754], ["Mo", 0.379, 9.365, 14.867], ["Mo", 7.204, 10.104, 14.972], ["Mo", 4.588, 10.844, 15.074], ["Mo", 1.967, 11.579, 15.175], ["Mo", -0.666, 12.313, 15.275], ["Mo", 6.155, 13.046, 15.376], ["Mo", 3.522, 13.776, 15.476], ["Mo", 0.888, 14.504, 15.579], ["Mo", -1.751, 15.232, 15.685]], "upper_crystal": {"fills_the_heights_above_A": 15.737, "vectors_A": [[-9.4523, 0.0, 0.0], [3.1508, -15.7539, 0.0], [-2.6256, 0.7352, 0.105]], "atoms_A": [["Mo", 1.4, -0.521, 15.685]]}}, "run_times": ["relaxations of the guest in the boundary's holes, on the learned potential PET-MAD (296 atoms): 1,130 s on 32 vCPUs (AMD EPYC).", "r²SCAN relaxation of the boundary with its guest, in our DFT code (296 atoms): 32 s on one H100.", "r²SCAN single points of the grains' perfect crystals, in our DFT code, 2 runs (1 atoms): 7 to 11 s each on one H200.", "r²SCAN relaxation of the clean boundary, in our DFT code (294 atoms): 13 s on one H200.", "relaxations of the guest in the perfect crystal's holes, on the learned potential PET-MAD (145 atoms): 51 s on 32 vCPUs (Intel Xeon).", "r²SCAN relaxation of the guest in the perfect crystal, in our DFT code, 2 runs (144 to 145 atoms): 21 to 32 s each on one H200.", "r²SCAN single point of the perfect supercell, in our DFT code, 2 runs (144 atoms): 8 to 79 s each on one H200.", "r²SCAN single point of the guest in the perfect crystal, in our DFT code (145 atoms): 84 s on one H200.", "PBEsol relaxation of the bulk, in our DFT code (1 atoms): 7 s on 16 vCPUs (AMD EPYC).", "PBEsol single point of the guest in the perfect crystal, in our DFT code (145 atoms): 65 s on one H200.", "PBEsol single point of the perfect supercell, in our DFT code (144 atoms): 38 s on one H200.", "RPBE relaxation of the bulk, in our DFT code (1 atoms): 9 s on 16 vCPUs (AMD EPYC).", "RPBE single point of the guest in the perfect crystal, in our DFT code (145 atoms): 60 s on one H200.", "RPBE single point of the perfect supercell, in our DFT code (144 atoms): 38 s on one H200.", "r²SCAN single point of the bicrystal with its guests, in our DFT code (296 atoms): 177 s on one H100.", "PBEsol single point of the bicrystal with its guests, in our DFT code (296 atoms): 96 s on one H100.", "PBEsol single points of the grains' perfect crystals, in our DFT code (1 atoms): 12 s on one H200.", "RPBE single point of the bicrystal with its guests, in our DFT code (296 atoms): 98 s on one H100.", "RPBE single points of the grains' perfect crystals, in our DFT code (1 atoms): 12 s on one H200.", "r²SCAN single point of the bicrystal, in our DFT code (294 atoms): 154 s on one H200.", "PBEsol single point of the bicrystal, in our DFT code (294 atoms): 83 s on one H200.", "RPBE single point of the bicrystal, in our DFT code (294 atoms): 97 s on one H100.", "r²SCAN transmission in our DFT code (437 atoms): 918 s on one H100.", "PBEsol transmission in our DFT code (437 atoms): 812 s on one H100.", "LAK transmission in our DFT code (437 atoms): 1,036 s on one H100.", "r²SCAN transmission in our DFT code (436 atoms): 521 s on one H200.", "PBEsol transmission in our DFT code (436 atoms): 451 s on one H200.", "LAK transmission in our DFT code (436 atoms): 591 s on one H200.", "r²SCAN relaxation of the boundary with its guests taken out again, in our DFT code (294 atoms): 27 s on one H100."]}